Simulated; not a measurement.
{"formula": "C12H8CuN4O2", "space_group": "P-1", "property": "Bader charges", "method": {"name": "r²SCAN+rVV10, with Bader's analysis of the density", "program": "our DFT code", "known_error": "In our tests on over 100 crystals, our DFT code's and VASP's mean charges of an element differed by 0.01 e in the median, and by about 0.3 e at most, in perchlorates, where our DFT code's match a calculation with all the electrons."}, "notes": ["Sites are numbered by element in the order of the structure's list, and are given only where an element's atoms differ by 0.05 e or more.", "A Bader charge is not an oxidation state: in a salt it's usually smaller, and in an alloy it also counts how the atoms share the space.", "Our own script averages the atoms' charges, and gives any maximum of the density on a bond between two like atoms of a non-metal or metalloid to those atoms.", "The remaining notes are on the crystal's structure and ground state.", "Without a U, the gap in r²SCAN+rVV10 of a compound with moments on an open d shell can be several times too narrow.", "r²SCAN+rVV10 can choose the wrong magnetic order, or give one to a crystal that really has none."], "caution": "The crystal's structure or ground state is in some doubt; see the notes after the results.", "structure": {"cell": {"a": 6.49, "b": 9.824, "c": 10.204, "alpha": 116.19, "beta": 98.35, "gamma": 103.57}, "sites": [["Cu", "2i", 0.2258, 0.1595, 0.0628], ["C", "2i", 0.2031, 0.1467, 0.4738], ["C", "2i", 0.2126, 0.1059, 0.3267], ["C", "2i", 0.2049, 0.3004, 0.5696], ["C", "2i", 0.2253, 0.3597, 0.3677], ["C", "2i", 0.2159, 0.4089, 0.5163], ["C", "2i", 0.24, 0.4631, 0.2985], ["C", "2i", 0.2553, 0.6237, 0.3757], ["C", "2i", 0.2573, 0.4744, 0.0781], ["C", "2i", 0.2634, 0.8328, 0.9165], ["C", "2i", 0.2711, 0.7105, 0.299], ["C", "2i", 0.271, 0.635, 0.1475], ["C", "2i", 0.3034, 0.0519, 0.7676], ["O", "2i", 0.3107, 0.7211, 0.8333], ["O", "2i", 0.3484, 0.9628, 0.6595], ["N", "2i", 0.209, 0.9384, 1.0022], ["N", "2i", 0.2238, 0.2099, 0.2754], ["N", "2i", 0.2424, 0.391, 0.1518], ["N", "2i", 0.2565, 0.1453, 0.8717], ["H", "2i", 0.1986, 0.0598, 0.5123], ["H", "2i", 0.2003, 0.3366, 0.6858], ["H", "2i", 0.2117, -0.0115, 0.2458], ["H", "2i", 0.2199, 0.5298, 0.5904], ["H", "2i", 0.2592, 0.408, 0.961], ["H", "2i", 0.2597, 0.6827, 0.4946], ["H", "2i", 0.2884, 0.8368, 0.3591], ["H", "2i", 0.2845, 0.6984, 0.0835]], "relaxed_in": "r²SCAN+rVV10", "starting_structure": "a measured one from the Crystallography Open Database"}, "values": {"mean_charges_e": {"Cu": 1.17, "C": 0.51, "O": -1.26, "N": -1.39, "H": 0.11}, "charges_of_unlike_sites_e": {"C1": -0.01, "C2": 0.56, "C3": -0.02, "C4": 0.51, "C5": -0.02, "C6": 0.52, "C7": 0.0, "C8": 0.53, "C9": 2.02, "C10": -0.02, "C11": -0.01, "C12": 2.01, "N1": -1.48, "N2": -1.31, "N3": -1.31, "N4": -1.47, "H1": 0.1, "H2": 0.08, "H3": 0.13, "H4": 0.12, "H5": 0.12, "H6": 0.11, "H7": 0.09, "H8": 0.1}, "mean_basin_volumes_Å3": {"Cu": 10.4, "C": 9.4, "O": 19.0, "N": 15.2, "H": 6.0}}, "ground_state": {"method": "r²SCAN+rVV10", "program": "our DFT code", "energy_above_hull_meV_per_atom": 230, "magnetic_order": "ferromagnetic", "kind_of_order_is_decided_in_this_method": false}, "notes_on_the_results": {"notes": ["The remaining notes are on the crystal's structure and ground state.", "Its volume ends 5% smaller than in the measured structure from which it began. The calculation leaves out thermal and zero-point expansion.", "The magnetic order is undecided, since the lowest states are too close to rank with confidence.", "The gap depends on the order: in r²SCAN+rVV10 and on the same k-points, another state, with opposed spins and no net moment, has a gap that is 0.06 eV wider."]}, "run_times": {"this_property": ["Our DFT code, r²SCAN+rVV10 single point with Bader charges (54 atoms, 96 k-points, spin-polarised): 3.0 min on 16 vCPUs (Intel Xeon)."]}}